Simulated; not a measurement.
{"layers_of": "Cl", "formula": "Cl", "series": "Only the coverage changes.", "face": "Mo(321)", "about": "Part of a network of reactions for the thermal atomic layer deposition of Mo on itself. The slab was cut from the crystal at rev-vdW-DF2's lattice (a = 3.149 Å), and is 8.2 Å thick, with its lowest 45% of atoms held. It has narrow (110) terraces, between close-packed steps. In rev-vdW-DF2's tests of this slab with Cl, CO and an adatom, a finer k-mesh than the energies' moved an energy of adsorption by up to 0.02 eV (0.9%), a wider cell (where the site was the same) by 0.010 eV (0.5%), and more held layers by 0.007 eV (0.4%), where the percentages are of those energies' mean size.", "method": "Plane-wave PAW DFT in our DFT code. rev-vdW-DF2 made the structures and vibrations, from starts that learned potentials proposed, and r²SCAN+rVV10, optB88-vdW and RPBE are single points on those structures. optB88-vdW is close kin to rev-vdW-DF2, so their agreement shows little. RPBE has no dispersion, so it binds large fragments too weakly, to the slab and to each other. A star marks what is adsorbed. Energies are electronic, with no zero-point energy unless they say so. PET-MAD ran with D3 dispersion. The slab is Mo66, with its lowest 30 atoms held, in a cell of 1.11 nm² by 25 Å, with a dipole correction. Its k-mesh is 2×2 shifted for structures and 3×3 for energies, which are extrapolated from a Gaussian smearing of 0.2 eV. Each energy had a search for lower electronic states. rev-vdW-DF2's also tested for a magnet, and the other methods have spin only where it found one. Each layer is the lowest that was found with every copy whole and touching the slab, and with no atom of the slab over about 1.8 Å from its site. It has to repeat with the cell, so an order that doesn't fit is missed. Copies may not come within bonding distance, of about 1.25 single bonds, except by metal, Si or B atoms, or as bare P. Nothing here tests a layer against breaking up, or against a compound of the film.", "known_errors": ["Against 9 binding energies of H, O and small molecules on Ru, Rh and Ir, derived from measurements, the mean absolute error was 0.33 eV (29% of the mean size) in rev-vdW-DF2, 0.49 (43%) in r²SCAN+rVV10, 0.33 (29%) in optB88-vdW and 0.29 (25%) in RPBE. In rev-vdW-DF2, all of them were too strong. RPBE's error is mostly that of NH₃ and two alkanes, which it binds too weakly or not at all. In rev-vdW-DF2, 7 differences between them of over 0.2 eV (0.61 on average) were 25% off, and 100% had the right sign. So rev-vdW-DF2 missed our pass mark (0.2 eV and 25%, with differences under 50% off and 85% right in sign). Trends between faces are barely tested. No measured case had a halogen, a precursor or a large ligand, or was on Mo or a compound.", "Against the 7 densest layers seen in vacuum on Ru and Rh, the mean absolute error was 0.10 of a layer (17% of the mean size) in rev-vdW-DF2, 0.14 (23%) in r²SCAN+rVV10, 0.10 (17%) in optB88-vdW and 0.08 (14%) in RPBE. Ours end where one more molecule binds by under 30 kT, partly at assumed temperatures, and Cl's and Br's were 56% and 31% too dense in rev-vdW-DF2, though slow sticking may limit the measured ones. Against 2 measured falls of binding with coverage on Ru, the mean absolute error was 0.18 eV (41% of the mean size) in rev-vdW-DF2, 0.15 (34%) in r²SCAN+rVV10, 0.18 (40%) in optB88-vdW and 0.07 (16%) in RPBE. So rev-vdW-DF2 met our pass mark (20% in the layers, and 0.2 eV and 50% in the falls). No measured case was of a large ligand, or on Mo or a compound.", "For 42 random fragments and faces, a search twice as long from another seed differed by 0.010 eV a copy on average over 216 counts (4% of their mean change with coverage), and 0.24 at worst, where no atom of the slab had moved by over 0.8 Å. Where one had, it was 0.037 eV a copy on average over 69 counts (11% of their mean change with coverage), and 0.23 at worst.", "In 54 random cases with no spin in the narrower cells, VASP's r²SCAN+rVV10 gave the changes in a copy's mean energy with coverage within 0.011 eV of this program's on average (2.4% of their mean size), and 0.05 eV at worst."], "search": "At each count the learned potential PET-MAD began 64 to 96 relaxations, of ordered and random arrangements and of changes to the lowest. Another learned potential also ranked the lowest, with short anneals. DFT relaxed up to 4 of each count, and a lower one may exist.", "reaction": "½ Cl2(g) → Cl*", "how_to_read": "A further copy's energy is the mean for those added since the row before. Structures have z from the clean slab's highest atom. Only the last listed copy vibrates, with everything else still, and it needn't be a typical one.", "clean_face_in_rev-vdW-DF2": {"sides_Å": [[9.96, 0.0], [-1.99, 11.18]], "repeats_of_its_smallest_cell": 6, "work_function_eV": 4.45, "highest_atoms_Å": "Mo 5.02 -0.02 -2.32; Mo 5.02 9.29 -2.31; Mo 3.02 1.84 -2.32; Mo 7.01 7.43 -2.32; Mo -0.96 5.56 -2.31; Mo 1.03 3.70 -2.32; Mo 6.00 2.38 -1.45; Mo 7.99 0.52 -1.45; Mo 4.01 4.24 -1.45; Mo 7.99 9.83 -1.45; Mo 0.03 7.97 -1.45; Mo 2.02 6.10 -1.45; Mo 0.97 10.40 -0.74; Mo 2.96 8.54 -0.74; Mo 0.97 1.08 -0.74; Mo 4.95 6.67 -0.74; Mo 6.94 4.81 -0.74; Mo 8.93 2.95 -0.74; Mo 3.97 10.88 0.00; Mo 5.96 9.02 0.00; Mo 3.96 1.57 0.00; Mo 7.95 7.16 0.00; Mo -0.02 5.30 0.00; Mo 1.97 3.43 0.00"}, "layers": [{"copies": 1, "per_nm²": 0.9, "each_further_copy_eV": {"rev-vdW-DF2": -3.28, "r²SCAN+rVV10": -3.59, "optB88-vdW": -3.31, "RPBE": -2.98, "range": "0.61 eV, 19% of their mean size (0.31 eV without RPBE)", "signs": "agree"}, "in_rev-vdW-DF2": {"copies_by_their_bonds": {"Cl to 2 Mo": 1}, "bonds_to_the_slab_Å": {"Cl–Mo": "2.45 to 2.46"}, "mean_bader_charge_e": -0.59, "work_function_eV": 4.62, "largest_move_of_a_slab_atom_Å": 0.11, "the_last_copy's_wavenumbers_cm-1": "65 155 269", "structure_Å": "Cl 1.15 4.53 2.08"}}, {"copies": 4, "per_nm²": 3.6, "each_further_copy_eV": {"rev-vdW-DF2": -3.2, "r²SCAN+rVV10": -3.49, "optB88-vdW": -3.22, "RPBE": -2.8, "range": "0.69 eV, 22% of their mean size (0.29 eV without RPBE)", "signs": "agree"}, "mean_of_all_copies_eV": {"rev-vdW-DF2": -3.22, "r²SCAN+rVV10": -3.52, "optB88-vdW": -3.24, "RPBE": -2.84}, "in_rev-vdW-DF2": {"copies_by_their_bonds": {"Cl to 2 Mo": 3, "Cl to 3 Mo": 1}, "bonds_to_the_slab_Å": {"Cl–Mo": "2.44 to 2.68"}, "to_the_nearest_other_copy_Å": "4.03 to 4.31", "mean_bader_charge_e": -0.59, "work_function_eV": 4.87, "largest_move_of_a_slab_atom_Å": 0.15, "the_last_copy_is_bonded": "Cl to 3 Mo", "the_last_copy's_wavenumbers_cm-1": "124 162 242", "structure_Å": "Cl 5.21 0.83 2.07; Cl 1.21 4.54 2.07; Cl 7.19 8.29 2.06; Cl 1.07 8.68 0.91"}}, {"copies": 6, "per_nm²": 5.4, "each_further_copy_eV": {"rev-vdW-DF2": -2.87, "r²SCAN+rVV10": -3.11, "optB88-vdW": -2.87, "RPBE": -2.28, "range": "0.83 eV, 30% of their mean size (0.24 eV without RPBE)", "signs": "agree"}, "mean_of_all_copies_eV": {"rev-vdW-DF2": -3.1, "r²SCAN+rVV10": -3.38, "optB88-vdW": -3.12, "RPBE": -2.65}, "in_rev-vdW-DF2": {"copies_by_their_bonds": {"Cl to 3 Mo": 3, "Cl to 2 Mo": 3}, "bonds_to_the_slab_Å": {"Cl–Mo": "2.44 to 2.71"}, "to_the_nearest_other_copy_Å": "4.01", "mean_bader_charge_e": -0.59, "work_function_eV": 4.79, "largest_move_of_a_slab_atom_Å": 0.14, "the_last_copy_is_bonded": "Cl to 2 Mo", "the_last_copy's_wavenumbers_cm-1": "67 158 270", "structure_Å": "Cl 9.05 1.25 0.94; Cl 5.07 4.98 0.94; Cl 7.21 8.29 2.07; Cl 1.08 8.70 0.94; Cl 1.24 4.56 2.07; Cl 5.22 0.84 2.07"}}, {"copies": 8, "per_nm²": 7.2, "each_further_copy_eV": {"rev-vdW-DF2": -2.59, "r²SCAN+rVV10": -2.86, "optB88-vdW": -2.59, "RPBE": -2.07, "range": "0.79 eV, 31% of their mean size (0.27 eV without RPBE)", "signs": "agree"}, "mean_of_all_copies_eV": {"rev-vdW-DF2": -2.97, "r²SCAN+rVV10": -3.25, "optB88-vdW": -2.98, "RPBE": -2.51}, "in_rev-vdW-DF2": {"copies_by_their_bonds": {"Cl to 2 Mo": 5, "Cl to 3 Mo": 3}, "bonds_to_the_slab_Å": {"Cl–Mo": "2.37 to 2.69"}, "to_the_nearest_other_copy_Å": "3.20 to 3.71", "mean_bader_charge_e": -0.56, "work_function_eV": 5.08, "largest_move_of_a_slab_atom_Å": 0.19, "the_last_copy_is_bonded": "Cl to 2 Mo", "the_last_copy's_wavenumbers_cm-1": "85 198 269", "structure_Å": "Cl 9.04 1.24 0.91; Cl 5.07 4.95 0.90; Cl 7.71 8.96 1.78; Cl 1.08 8.68 0.90; Cl 1.55 4.55 2.01; Cl 5.24 1.30 2.05; Cl 8.61 5.91 2.16; Cl 4.57 9.55 2.14"}}, {"copies": 10, "per_nm²": 9.0, "each_further_copy_eV": {"rev-vdW-DF2": -2.13, "r²SCAN+rVV10": -2.38, "optB88-vdW": -2.08, "RPBE": -1.39, "range": "0.99 eV, 50% of their mean size (0.30 eV without RPBE)", "signs": "agree"}, "mean_of_all_copies_eV": {"rev-vdW-DF2": -2.8, "r²SCAN+rVV10": -3.08, "optB88-vdW": -2.8, "RPBE": -2.28}, "in_rev-vdW-DF2": {"copies_by_their_bonds": {"Cl to 3 Mo": 6, "Cl to 2 Mo": 4}, "bonds_to_the_slab_Å": {"Cl–Mo": "2.40 to 2.76"}, "to_the_nearest_other_copy_Å": "2.97 to 3.26", "mean_bader_charge_e": -0.55, "work_function_eV": 5.02, "largest_move_of_a_slab_atom_Å": 0.28, "the_last_copy_is_bonded": "Cl to 2 Mo", "the_last_copy's_wavenumbers_cm-1": "84 193 277", "structure_Å": "Cl 8.05 5.12 1.77; Cl 4.86 4.99 0.86; Cl 1.31 8.45 0.93; Cl 8.95 1.40 0.91; Cl 1.47 5.07 1.97; Cl 5.95 1.94 1.22; Cl 2.77 2.15 2.15; Cl -0.92 10.45 0.85; Cl 7.24 8.22 2.14; Cl 4.58 9.89 2.19"}}, {"copies": 12, "per_nm²": 10.8, "each_further_copy_eV": {"rev-vdW-DF2": -1.88, "r²SCAN+rVV10": -2.07, "optB88-vdW": -1.86, "RPBE": -1.18, "range": "0.89 eV, 51% of their mean size (0.21 eV without RPBE)", "signs": "agree"}, "mean_of_all_copies_eV": {"rev-vdW-DF2": -2.65, "r²SCAN+rVV10": -2.91, "optB88-vdW": -2.65, "RPBE": -2.1}, "in_rev-vdW-DF2": {"copies_by_their_bonds": {"Cl to 2 Mo": 6, "Cl to 3 Mo": 6}, "bonds_to_the_slab_Å": {"Cl–Mo": "2.42 to 2.60"}, "to_the_nearest_other_copy_Å": "3.00 to 3.19", "mean_bader_charge_e": -0.52, "work_function_eV": 5.13, "largest_move_of_a_slab_atom_Å": 0.22, "the_last_copy_is_bonded": "Cl to 3 Mo", "the_last_copy's_wavenumbers_cm-1": "159 179 225", "structure_Å": "Cl -0.58 6.81 2.06; Cl 5.39 1.22 2.06; Cl 4.13 3.91 1.09; Cl -1.84 9.50 1.09; Cl 8.95 1.11 0.81; Cl 2.98 6.69 0.81; Cl 5.05 9.89 2.19; Cl 1.07 4.30 2.19; Cl 7.62 3.83 1.38; Cl 1.64 9.42 1.38; Cl 2.06 1.31 1.68; Cl 6.04 6.90 1.68"}}, {"copies": 14, "per_nm²": 12.6, "each_further_copy_eV": {"rev-vdW-DF2": -0.53, "r²SCAN+rVV10": -0.63, "optB88-vdW": -0.41, "RPBE": 0.36, "range": "0.99 eV, 205% of their mean size (0.22 eV without RPBE)", "signs": "differ, but only by RPBE's"}, "mean_of_all_copies_eV": {"rev-vdW-DF2": -2.35, "r²SCAN+rVV10": -2.58, "optB88-vdW": -2.33, "RPBE": -1.75}, "in_rev-vdW-DF2": {"copies_by_their_bonds": {"Cl to 3 Mo": 8, "Cl to 2 Mo": 6}, "bonds_to_the_slab_Å": {"Cl–Mo": "2.37 to 2.70"}, "to_the_nearest_other_copy_Å": "2.77 to 3.09", "mean_bader_charge_e": -0.51, "work_function_eV": 5.29, "largest_move_of_a_slab_atom_Å": 0.34, "the_last_copy_is_bonded": "Cl to 2 Mo", "the_last_copy's_wavenumbers_cm-1": "194 218 253", "structure_Å": "Cl 5.13 4.72 0.65; Cl 2.16 11.04 1.99; Cl 5.13 10.20 2.21; Cl 1.27 1.28 1.92; Cl 8.07 9.57 1.05; Cl 6.05 7.26 1.85; Cl 0.94 8.71 0.69; Cl 3.01 6.71 0.88; Cl 1.15 4.57 2.17; Cl -0.78 6.79 2.17; Cl 8.13 3.97 1.45; Cl 6.14 1.94 1.01; Cl 8.81 1.06 0.59; Cl 3.62 2.98 2.22"}}, {"copies": 15, "per_nm²": 13.5, "each_further_copy_eV": {"rev-vdW-DF2": -0.36, "r²SCAN+rVV10": -0.39, "optB88-vdW": -0.3, "RPBE": 0.42, "range": "0.81 eV, 220% of their mean size (0.09 eV without RPBE)", "signs": "differ, but only by RPBE's"}, "mean_of_all_copies_eV": {"rev-vdW-DF2": -2.22, "r²SCAN+rVV10": -2.44, "optB88-vdW": -2.19, "RPBE": -1.6}, "in_rev-vdW-DF2": {"copies_by_their_bonds": {"Cl to 3 Mo": 9, "Cl to 2 Mo": 3, "Cl to 1 Mo": 3}, "bonds_to_the_slab_Å": {"Cl–Mo": "2.38 to 2.56"}, "to_the_nearest_other_copy_Å": "2.81 to 2.90", "mean_bader_charge_e": -0.49, "work_function_eV": 5.68, "largest_move_of_a_slab_atom_Å": 0.25, "the_last_copy_is_bonded": "Cl to 3 Mo", "the_last_copy's_wavenumbers_cm-1": "229 253 317", "structure_Å": "Cl 7.02 2.99 0.70; Cl 7.49 8.49 2.20; Cl 4.62 8.89 2.32; Cl 0.11 7.56 1.01; Cl 1.51 4.76 2.20; Cl 5.49 1.04 2.20; Cl 8.08 0.11 1.01; Cl 2.02 9.60 1.35; Cl 0.03 2.15 1.35; Cl 2.63 1.44 2.32; Cl -0.95 10.44 0.70; Cl 6.00 5.88 1.35; Cl 3.03 6.72 0.70; Cl 8.61 5.17 2.32; Cl 4.10 3.83 1.01"}}, {"copies": 16, "per_nm²": 14.4, "mean_of_all_copies_eV": {"rev-vdW-DF2": -2.02, "r²SCAN+rVV10": -2.22, "optB88-vdW": -2.0, "RPBE": -1.42}, "in_rev-vdW-DF2": {"copies_by_their_bonds": {"Cl to 3 Mo": 10, "Cl to 2 Mo": 3, "Cl to 1 Mo": 3}, "bonds_to_the_slab_Å": {"Cl–Mo": "2.32 to 2.62"}, "to_the_nearest_other_copy_Å": "2.70 to 2.98", "mean_bader_charge_e": -0.49, "work_function_eV": 5.97, "largest_move_of_a_slab_atom_Å": 0.97, "the_last_copy_is_bonded": "Cl to 3 Mo", "the_last_copy's_wavenumbers_cm-1": "226 272 313", "structure_Å": "Cl 0.00 7.59 0.97; Cl 2.05 0.34 1.38; Cl 8.95 1.14 0.70; Cl 5.32 10.31 2.23; Cl 7.07 6.88 2.39; Cl 4.38 7.62 1.35; Cl 2.06 9.29 1.32; Cl -0.04 5.89 3.30; Cl 0.57 3.19 2.23; Cl 6.07 2.07 0.94; Cl 5.07 4.85 0.64; Cl 7.91 4.06 1.40; Cl 2.25 5.77 1.08; Cl 4.76 0.39 2.99; Cl 3.42 3.05 2.09; Cl 7.90 9.55 0.98"}}, {"copies": 18, "per_nm²": 16.2, "mean_of_all_copies_eV": {"rev-vdW-DF2": -1.68, "r²SCAN+rVV10": -1.87, "optB88-vdW": -1.64, "RPBE": -1.02}, "in_rev-vdW-DF2": {"copies_by_their_bonds": {"Cl to 4 Mo": 6, "Cl to 3 Mo": 6, "Cl to 2 Mo": 6}, "bonds_to_the_slab_Å": {"Cl–Mo": "2.34 to 2.60"}, "to_the_nearest_other_copy_Å": "2.73", "mean_bader_charge_e": -0.5, "work_function_eV": 4.86, "largest_move_of_a_slab_atom_Å": 0.63, "the_last_copy_is_bonded": "Cl to 4 Mo", "the_last_copy's_wavenumbers_cm-1": "240 315 344", "structure_Å": "Cl 7.27 10.92 0.48; Cl 5.28 3.47 0.48; Cl 8.09 4.06 1.54; Cl 4.96 10.56 2.45; Cl 0.13 2.20 1.54; Cl 4.96 1.24 2.44; Cl 2.12 9.65 1.54; Cl 6.10 5.92 1.54; Cl 6.95 8.70 2.45; Cl 2.97 3.11 2.44; Cl 2.12 0.33 1.54; Cl 4.11 7.78 1.54; Cl 0.97 4.97 2.45; Cl -0.70 9.06 0.48; Cl 3.29 5.33 0.48; Cl -1.02 6.83 2.44; Cl 1.30 7.20 0.48; Cl 7.27 1.61 0.48"}}], "denser_layers": "The search stopped once further copies bound over 3.5 eV more weakly than a lone one on PET-MAD. Beyond 15 in the cell further copies bind over 3.5 eV more weakly than a lone one in rev-vdW-DF2, so those rows are forced packings. A real layer may saturate well before that, or take up more by rebuilding the face further.", "whether_the_methods_agree_on_further_copies": {"margin_eV": 0.05, "on_each_member's_sign": {"agree": 6, "disagree": 2}, "on_each_pair's_order": {"agree": 28, "disagree": 0}}, "doubts": ["Some of these results are doubtful; see the notes after them."], "notes_on_the_results": {"doubts": ["With 16 in the cell, atoms of the slab move by up to 1.0 Å, which the listed structures don't show. So those energies include a lifting of atoms or a rebuilding of the face, which wasn't searched for itself. They can lie several eV a cell above the lowest, so no further copy's energy is listed between such a row and the next."]}, "run_times": ["a search for a fragment's layers with the learned potential PET-MAD (84 atoms): 1,745 s on 16 vCPUs (AMD EPYC).", "anneals by molecular dynamics, and relaxations with a learned potential, and not DFT, 10 runs (67 to 84 atoms): 95 to 164 s each on one shared H100.", "relaxations with a learned potential, and not DFT, 10 runs (67 to 84 atoms): 1 to 2 s each on one shared H100.", "rev-vdW-DF2 relaxation of a slab in our DFT code, 39 runs (66 to 84 atoms): 29 to 290 s each on 16 vCPUs (AMD EPYC).", "rev-vdW-DF2 single point on a slab in our DFT code, with a search for lower electronic states, 12 runs (66 to 84 atoms): 16 to 529 s each on 16 vCPUs (AMD EPYC).", "r²SCAN+rVV10 single point on a slab in our DFT code, with a search for lower electronic states, 11 runs (66 to 84 atoms): 117 to 294 s each on 16 vCPUs (AMD EPYC).", "optB88-vdW single point on a slab in our DFT code, with a search for lower electronic states, 11 runs (66 to 84 atoms): 36 to 103 s each on 16 vCPUs (AMD EPYC).", "RPBE single point on a slab in our DFT code, with a search for lower electronic states, 11 runs (66 to 84 atoms): 34 to 81 s each on 16 vCPUs (AMD EPYC).", "rev-vdW-DF2 force constants of an adsorbate by finite differences in our DFT code, 10 runs (67 to 84 atoms): 109 to 152 s each on 16 vCPUs (AMD EPYC)."]}